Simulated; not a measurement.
{"material": "amorphous Si₁O₁.₄₅N₀.₃₆ on GaN", "family": "amorphous insulators on GaN and silicon carbide", "design": {"channel": "GaN", "host": "Si", "guest": null, "share": 0.3, "nitrogen": 0.2}, "what": "one periodic stack of amorphous Si₁O₁.₄₅N₀.₃₆ and GaN(0001), with two interfaces", "formula": "Ga120H18N138O72Si45", "method": "Quenched from the melt with the learned potential PET-MAD, and partly relaxed in r²SCAN with the channel's inner planes held. The barriers use this stack's line-up, HSE06 edges for the channel, and dielectric-dependent PBE0 edges for the vibrating glass. The channel is two mirrored halves, whose backs are capped with hydrogen and face each other across a gap.", "check_against_measurements": {"summary": "Barriers for holes were compared with 18 photoemission values from three groups, mostly of simple oxides on GaN. A change of insulator within one group's values was 0.63 eV off, against 1.03 eV for predicting no change, but among the metal oxides alone it was hardly better than predicting no change. Barriers for electrons failed the same check (1.6 eV off, no better than no change), and oxynitrides, the interface's own dipole and the other properties are unchecked.", "properties": {"barrier for holes": {"bar": "missed, with an error in a change of 0.63 eV, where 0.5 was allowed and predicting no change gives 1.03", "least_change_taken_as_resolved": "0.65 eV"}}, "failed": {"barrier for electrons": "an error in a change of 1.63 eV, against a bar of 0.50 and 1.60 for predicting no change"}}, "known_limit": "Against 12 measured cases on GaN and SiC, ten of this method's conduction edges were within about 0.8 eV, as often high as low. MgO's was about 3 eV too low, and that of an oxide of Al and Ti 1.5 eV too high. So a change in the barrier for electrons between insulators was no better than predicting none.", "caveats": ["By our own rule, a cell is partly crystallised if its cations' strongest Bragg peak is over half a perfect crystal's. Glassy ones have 0.15 to 0.4 of it, and some lie between.", "The hybrid's gaps of these glasses can miss those of real films by about 2 eV either way. Silica's is 9.9 eV against a measured 8.9 (Afanas'ev and Stesmans, 2000), and MgO's barriers on GaN are 2.3 eV for holes and 0.1 for electrons, against a measured 1.2 and 2.8 (Supardan and colleagues, 2019)."], "against_photoemission": "This very pair wasn't compared. In the check's SiO₂ on GaN, the barrier for holes is within 0.1 eV of the median of 2 series of measurements (whose values span 1.2 eV). Nitrogen moves the valence edge, and this design may miss by another amount.", "quench_ps": 13.8, "partly_crystallised": false, "strongest_bragg_peak_of_the_cations": 0.229, "barriers_ev": {"electrons": null, "holes": null}, "r2scan_gap_at_one_k_point_ev": 0.144, "largest_force_left_ev_angstrom": 2.112, "structure_from_learned_potential": {"lattice_angstrom": [[9.567, 5.524, 0.0], [-9.567, 5.524, 0.0], [0.0, 0.0, 47.379]], "sites_fractional": [["Ga", 0.0034, 0.4897, 0.5918], ["Ga", 0.1775, 0.8397, 0.59], ["Ga", 0.0047, 0.9989, 0.5924], ["Ga", 0.1859, 0.3377, 0.587], ["Ga", 0.3313, 0.6595, 0.5927], ["Ga", 0.345, 0.1666, 0.5902], ["Ga", 0.5188, 0.5067, 0.5899], ["Ga", 0.6751, 0.8392, 0.5962], ["Ga", 0.5085, 0.0017, 0.5897], ["Ga", 0.6803, 0.3394, 0.5945], ["Ga", 0.8542, 0.6757, 0.5905], ["Ga", 0.8474, 0.1807, 0.5925], ["N", 0.1676, 0.6644, 0.5792], ["N", 0.3441, 0.0042, 0.5761], ["N", 0.1756, 0.1657, 0.5794], ["N", 0.3505, 0.5045, 0.5777], ["N", 0.5025, 0.8277, 0.5804], ["N", 0.5111, 0.335, 0.5787], ["N", 0.6819, 0.6771, 0.5795], ["N", 0.8391, 0.0073, 0.5807], ["N", 0.6775, 0.1728, 0.5794], ["N", 0.8435, 0.5006, 0.5783], ["N", 0.0116, 0.8404, 0.5762], ["N", 0.0189, 0.3359, 0.5766], ["Ga", 0.1663, 0.6662, 0.5375], ["Ga", 0.3341, 0.0002, 0.5359], ["Ga", 0.167, 0.1648, 0.5369], ["Ga", 0.3362, 0.5018, 0.5363], ["Ga", 0.5006, 0.8319, 0.5381], ["Ga", 0.502, 0.3333, 0.5372], ["Ga", 0.6694, 0.6695, 0.5377], ["Ga", 0.8334, 0.0006, 0.5384], ["Ga", 0.6682, 0.1685, 0.5376], ["Ga", 0.8341, 0.4997, 0.5373], ["Ga", 0.0011, 0.8339, 0.5363], ["Ga", 0.0012, 0.3336, 0.536], ["N", 0.0, 0.5, 0.5239], ["N", 0.1667, 0.8333, 0.5239], ["N", 0.0, 0.0, 0.5239], ["N", 0.1667, 0.3333, 0.5239], ["N", 0.3333, 0.6667, 0.5239], ["N", 0.3333, 0.1667, 0.5239], ["N", 0.5, 0.5, 0.5239], ["N", 0.6667, 0.8333, 0.5239], ["N", 0.5, 0.0, 0.5239], ["N", 0.6667, 0.3333, 0.5239], ["N", 0.8333, 0.6667, 0.5239], ["N", 0.8333, 0.1667, 0.5239], ["Ga", 0.0, 0.5, 0.4826], ["Ga", 0.1667, 0.8333, 0.4826], ["Ga", 0.0, 0.0, 0.4826], ["Ga", 0.1667, 0.3333, 0.4826], ["Ga", 0.3333, 0.6667, 0.4826], ["Ga", 0.3333, 0.1667, 0.4826], ["Ga", 0.5, 0.5, 0.4826], ["Ga", 0.6667, 0.8333, 0.4826], ["Ga", 0.5, 0.0, 0.4826], ["Ga", 0.6667, 0.3333, 0.4826], ["Ga", 0.8333, 0.6667, 0.4826], ["Ga", 0.8333, 0.1667, 0.4826], ["N", 0.1667, 0.6667, 0.469], ["N", 0.3333, 1.0, 0.469], ["N", 0.1667, 0.1667, 0.469], ["N", 0.3333, 0.5, 0.469], ["N", 0.5, 0.8333, 0.469], ["N", 0.5, 0.3333, 0.469], ["N", 0.6667, 0.6667, 0.469], ["N", 0.8333, 1.0, 0.469], ["N", 0.6667, 0.1667, 0.469], ["N", 0.8333, 0.5, 0.469], ["N", 0.0, 0.8333, 0.469], ["N", 1.0, 0.3333, 0.469], ["Ga", 0.1667, 0.6667, 0.4277], ["Ga", 0.3333, 1.0, 0.4277], ["Ga", 0.1667, 0.1667, 0.4277], ["Ga", 0.3333, 0.5, 0.4277], ["Ga", 0.5, 0.8333, 0.4277], ["Ga", 0.5, 0.3333, 0.4277], ["Ga", 0.6667, 0.6667, 0.4277], ["Ga", 0.8333, 1.0, 0.4277], ["Ga", 0.6667, 0.1667, 0.4277], ["Ga", 0.8333, 0.5, 0.4277], ["Ga", 0.0, 0.8333, 0.4277], ["Ga", 1.0, 0.3333, 0.4277], ["N", 0.0, 0.5, 0.4142], ["N", 0.1667, 0.8333, 0.4142], ["N", 0.0, 0.0, 0.4142], ["N", 0.1667, 0.3333, 0.4142], ["N", 0.3333, 0.6667, 0.4142], ["N", 0.3333, 0.1667, 0.4142], ["N", 0.5, 0.5, 0.4142], ["N", 0.6667, 0.8333, 0.4142], ["N", 0.5, 0.0, 0.4142], ["N", 0.6667, 0.3333, 0.4142], ["N", 0.8333, 0.6667, 0.4142], ["N", 0.8333, 0.1667, 0.4142], ["Ga", 0.0, 0.5, 0.3729], ["Ga", 0.1667, 0.8333, 0.3729], ["Ga", 0.0, 0.0, 0.3729], ["Ga", 0.1667, 0.3333, 0.3729], ["Ga", 0.3333, 0.6667, 0.3729], ["Ga", 0.3333, 0.1667, 0.3729], ["Ga", 0.5, 0.5, 0.3729], ["Ga", 0.6667, 0.8333, 0.3729], ["Ga", 0.5, 0.0, 0.3729], ["Ga", 0.6667, 0.3333, 0.3729], ["Ga", 0.8333, 0.6667, 0.3729], ["Ga", 0.8333, 0.1667, 0.3729], ["N", 0.1667, 0.6667, 0.3594], ["N", 0.3333, 1.0, 0.3594], ["N", 0.1667, 0.1667, 0.3594], ["N", 0.3333, 0.5, 0.3594], ["N", 0.5, 0.8333, 0.3594], ["N", 0.5, 0.3333, 0.3594], ["N", 0.6667, 0.6667, 0.3594], ["N", 0.8333, 1.0, 0.3594], ["N", 0.6667, 0.1667, 0.3594], ["N", 0.8333, 0.5, 0.3594], ["N", 0.0, 0.8333, 0.3594], ["N", 1.0, 0.3333, 0.3594], ["H", 0.3333, 1.0, 0.3379], ["H", 0.1667, 0.1667, 0.3379], ["H", 0.3333, 0.5, 0.3379], ["H", 0.5, 0.8333, 0.3379], ["H", 0.6667, 0.6667, 0.3379], ["H", 0.6667, 0.1667, 0.3379], ["H", 0.8333, 0.5, 0.3379], ["H", 0.0, 0.8333, 0.3379], ["H", 1.0, 0.3333, 0.3379], ["Ga", 0.9988, 0.5079, 0.9989], ["Ga", 0.169, 0.8343, 0.0065], ["Ga", 0.9928, 0.9952, 0.9995], ["Ga", 0.1599, 0.3289, 0.0069], ["Ga", 0.3272, 0.6592, 0.0068], ["Ga", 0.3275, 0.1618, 0.0011], ["Ga", 0.4982, 0.498, 0.9997], ["Ga", 0.6508, 0.8329, 0.9976], ["Ga", 0.4862, 0.9921, 0.9984], ["Ga", 0.6636, 0.3344, 0.0004], ["Ga", 0.8303, 0.6703, 0.0021], ["Ga", 0.8282, 0.1616, 0.9915], ["N", 0.1626, 0.6651, 0.0159], ["N", 0.3316, 0.0012, 0.0162], ["N", 0.1586, 0.1619, 0.0135], ["N", 0.3305, 0.4916, 0.015], ["N", 0.4915, 0.831, 0.0152], ["N", 0.4936, 0.3298, 0.0136], ["N", 0.6612, 0.6708, 0.0131], ["N", 0.8246, 0.9986, 0.0108], ["N", 0.6626, 0.162, 0.0094], ["N", 0.8337, 0.5033, 0.0139], ["N", 0.9998, 0.8327, 0.0141], ["N", 0.992, 0.3323, 0.0098], ["Ga", 0.1653, 0.6658, 0.0568], ["Ga", 0.3351, 0.0011, 0.0565], ["Ga", 0.1659, 0.1642, 0.0556], ["Ga", 0.3349, 0.499, 0.0566], ["Ga", 0.5011, 0.835, 0.0557], ["Ga", 0.4996, 0.333, 0.0548], ["Ga", 0.6655, 0.6681, 0.0547], ["Ga", 0.8311, 0.0003, 0.0532], ["Ga", 0.6665, 0.1655, 0.053], ["Ga", 0.8334, 0.5005, 0.055], ["Ga", 0.999, 0.8334, 0.0558], ["Ga", 0.9958, 0.3323, 0.0544], ["N", 0.0, 0.5, 0.0683], ["N", 0.1667, 0.8333, 0.0683], ["N", 0.0, 0.0, 0.0683], ["N", 0.1667, 0.3333, 0.0683], ["N", 0.3333, 0.6667, 0.0683], ["N", 0.3333, 0.1667, 0.0683], ["N", 0.5, 0.5, 0.0683], ["N", 0.6667, 0.8333, 0.0683], ["N", 0.5, 0.0, 0.0683], ["N", 0.6667, 0.3333, 0.0683], ["N", 0.8333, 0.6667, 0.0683], ["N", 0.8333, 0.1667, 0.0683], ["Ga", 0.0, 0.5, 0.1096], ["Ga", 0.1667, 0.8333, 0.1096], ["Ga", 0.0, 0.0, 0.1096], ["Ga", 0.1667, 0.3333, 0.1096], ["Ga", 0.3333, 0.6667, 0.1096], ["Ga", 0.3333, 0.1667, 0.1096], ["Ga", 0.5, 0.5, 0.1096], ["Ga", 0.6667, 0.8333, 0.1096], ["Ga", 0.5, 0.0, 0.1096], ["Ga", 0.6667, 0.3333, 0.1096], ["Ga", 0.8333, 0.6667, 0.1096], ["Ga", 0.8333, 0.1667, 0.1096], ["N", 0.1667, 0.6667, 0.1231], ["N", 0.3333, 1.0, 0.1231], ["N", 0.1667, 0.1667, 0.1231], ["N", 0.3333, 0.5, 0.1231], ["N", 0.5, 0.8333, 0.1231], ["N", 0.5, 0.3333, 0.1231], ["N", 0.6667, 0.6667, 0.1231], ["N", 0.8333, 1.0, 0.1231], ["N", 0.6667, 0.1667, 0.1231], ["N", 0.8333, 0.5, 0.1231], ["N", 0.0, 0.8333, 0.1231], ["N", 1.0, 0.3333, 0.1231], ["Ga", 0.1667, 0.6667, 0.1644], ["Ga", 0.3333, 1.0, 0.1644], ["Ga", 0.1667, 0.1667, 0.1644], ["Ga", 0.3333, 0.5, 0.1644], ["Ga", 0.5, 0.8333, 0.1644], ["Ga", 0.5, 0.3333, 0.1644], ["Ga", 0.6667, 0.6667, 0.1644], ["Ga", 0.8333, 1.0, 0.1644], ["Ga", 0.6667, 0.1667, 0.1644], ["Ga", 0.8333, 0.5, 0.1644], ["Ga", 0.0, 0.8333, 0.1644], ["Ga", 1.0, 0.3333, 0.1644], ["N", 0.0, 0.5, 0.178], ["N", 0.1667, 0.8333, 0.178], ["N", 0.0, 0.0, 0.178], ["N", 0.1667, 0.3333, 0.178], ["N", 0.3333, 0.6667, 0.178], ["N", 0.3333, 0.1667, 0.178], ["N", 0.5, 0.5, 0.178], ["N", 0.6667, 0.8333, 0.178], ["N", 0.5, 0.0, 0.178], ["N", 0.6667, 0.3333, 0.178], ["N", 0.8333, 0.6667, 0.178], ["N", 0.8333, 0.1667, 0.178], ["Ga", 0.0, 0.5, 0.2193], ["Ga", 0.1667, 0.8333, 0.2193], ["Ga", 0.0, 0.0, 0.2193], ["Ga", 0.1667, 0.3333, 0.2193], ["Ga", 0.3333, 0.6667, 0.2193], ["Ga", 0.3333, 0.1667, 0.2193], ["Ga", 0.5, 0.5, 0.2193], ["Ga", 0.6667, 0.8333, 0.2193], ["Ga", 0.5, 0.0, 0.2193], ["Ga", 0.6667, 0.3333, 0.2193], ["Ga", 0.8333, 0.6667, 0.2193], ["Ga", 0.8333, 0.1667, 0.2193], ["N", 0.1667, 0.6667, 0.2328], ["N", 0.3333, 1.0, 0.2328], ["N", 0.1667, 0.1667, 0.2328], ["N", 0.3333, 0.5, 0.2328], ["N", 0.5, 0.8333, 0.2328], ["N", 0.5, 0.3333, 0.2328], ["N", 0.6667, 0.6667, 0.2328], ["N", 0.8333, 1.0, 0.2328], ["N", 0.6667, 0.1667, 0.2328], ["N", 0.8333, 0.5, 0.2328], ["N", 0.0, 0.8333, 0.2328], ["N", 1.0, 0.3333, 0.2328], ["H", 0.3333, 1.0, 0.2543], ["H", 0.1667, 0.1667, 0.2543], ["H", 0.3333, 0.5, 0.2543], ["H", 0.5, 0.8333, 0.2543], ["H", 0.6667, 0.6667, 0.2543], ["H", 0.6667, 0.1667, 0.2543], ["H", 0.8333, 0.5, 0.2543], ["H", 0.0, 0.8333, 0.2543], ["H", 1.0, 0.3333, 0.2543], ["O", 0.2892, 0.6975, 0.9241], ["Si", 0.7751, 0.4067, 0.8492], ["Si", 0.0311, 0.8471, 0.6423], ["N", 0.7409, 0.8502, 0.9273], ["N", 0.5322, 0.5783, 0.7177], ["O", 0.2864, 0.1044, 0.9648], ["O", 0.8067, 0.6804, 0.9615], ["O", 0.1228, 0.7056, 0.8462], ["O", 0.7245, 0.6425, 0.7593], ["O", 0.8844, 0.7443, 0.7182], ["O", 0.0964, 0.4024, 0.9331], ["O", 0.085, 0.3426, 0.6585], ["Si", 0.9197, 0.3057, 0.7146], ["N", 0.6882, 0.4427, 0.7199], ["Si", 0.4307, 0.3416, 0.6454], ["O", 0.9749, 0.2635, 0.8338], ["O", 0.4734, 0.5994, 0.83], ["Si", 0.1671, 0.6052, 0.7246], ["O", 0.4477, 0.9938, 0.8727], ["Si", 0.464, 0.5126, 0.8022], ["Si", 0.3946, 0.9846, 0.739], ["O", 0.6289, 0.9767, 0.6795], ["N", 0.036, 0.7223, 0.7922], ["Si", 0.2062, 0.8735, 0.6952], ["O", 0.8931, 0.9581, 0.7976], ["Si", 0.1716, 0.5645, 0.9444], ["N", 0.5858, 0.8611, 0.9593], ["Si", 0.0885, 0.7918, 0.8224], ["Si", 0.3531, 0.0009, 0.6421], ["Si", 0.7451, 0.9474, 0.789], ["O", 0.437, 0.8804, 0.7214], ["Si", 0.8086, 0.6007, 0.7374], ["Si", 0.8069, 0.4683, 0.9054], ["O", 0.0079, 0.8656, 0.8368], ["O", 0.3813, 0.9574, 0.7717], ["Si", 0.18, 0.2338, 0.7885], ["O", 0.3852, 0.1817, 0.6328], ["O", 0.3478, 0.53, 0.6747], ["O", 0.0532, 0.2618, 0.7824], ["O", 0.9002, 0.5456, 0.7518], ["O", 0.9885, 0.215, 0.7249], ["Si", 0.2415, 0.4555, 0.6493], ["O", 0.4728, 0.3598, 0.6784], ["N", 0.8869, 0.6834, 0.6302], ["O", 0.8244, 0.8977, 0.6822], ["O", 0.9992, 0.9663, 0.63], ["O", 0.5296, 0.8192, 0.8621], ["N", 0.7762, 0.1229, 0.7949], ["Si", 0.9401, 0.2767, 0.8006], ["O", 0.1706, 0.7154, 0.7015], ["O", 0.2402, 0.5588, 0.6256], ["N", 0.5303, 0.1294, 0.7206], ["Si", 0.8696, 0.835, 0.942], ["N", 0.9747, 0.6176, 0.8975], ["O", 0.1906, 0.1806, 0.7569], ["Si", 0.2878, 0.104, 0.8271], ["Si", 0.5768, 0.3168, 0.8], ["O", 0.5266, 0.5147, 0.961], ["O", 0.9609, 0.4293, 0.7928], ["Si", 0.7104, 0.9802, 0.9354], ["O", 0.2538, 0.3309, 0.7123], ["O", 0.8461, 0.5761, 0.8448], ["O", 0.1526, 0.8466, 0.9384], ["Si", 0.7389, 0.9464, 0.661], ["O", 0.5156, 0.0321, 0.817], ["Si", 0.582, 0.9732, 0.8752], ["O", 0.8478, 0.0973, 0.6456], ["Si", 0.8952, 0.1609, 0.8609], ["N", 0.3907, 0.9241, 0.9623], ["O", 0.7959, 0.2764, 0.7358], ["O", 0.9765, 0.9557, 0.9624], ["N", 0.3631, 0.9674, 0.6761], ["O", 0.8446, 0.3637, 0.9219], ["O", 0.9378, 0.2136, 0.8938], ["O", 0.555, 0.4914, 0.6296], ["Si", 0.1225, 0.1918, 0.7274], ["O", 0.9308, 0.4271, 0.8588], ["O", 0.2555, 0.9393, 0.8192], ["O", 0.3138, 0.3773, 0.7976], ["Si", 0.6764, 0.1331, 0.8223], ["Si", 0.9181, 0.2626, 0.6532], ["Si", 0.5114, 0.9961, 0.6961], ["Si", 0.2993, 0.9931, 0.9455], ["O", 0.0401, 0.464, 0.7118], ["N", 0.1506, 0.1174, 0.8151], ["O", 0.7087, 0.5242, 0.9188], ["O", 0.9417, 0.8272, 0.9132], ["O", 0.2941, 0.352, 0.6341], ["N", 0.193, 0.8855, 0.6283], ["Si", 0.6067, 0.6824, 0.7516], ["Si", 0.6676, 0.5187, 0.9513], ["O", 0.6647, 0.8396, 0.635], ["O", 0.7085, 0.3942, 0.6326], ["O", 0.0524, 0.0366, 0.7136], ["N", 0.3571, 0.7518, 0.812], ["O", 0.6036, 0.287, 0.7678], ["Si", 0.3571, 0.5012, 0.7087], ["Si", 0.9489, 0.8867, 0.6991], ["O", 0.6271, 0.9972, 0.9084], ["O", 0.4892, 0.0149, 0.6272], ["O", 0.2441, 0.9525, 0.7258], ["O", 0.6836, 0.3941, 0.9643], ["Si", 0.9876, 0.5945, 0.8623], ["Si", 0.3776, 0.9023, 0.8038], ["Si", 0.5972, 0.4886, 0.6984], ["O", 0.7105, 0.5824, 0.6739], ["O", 0.3055, 0.5927, 0.7245], ["Si", 0.9283, 0.279, 0.9247], ["O", 0.4836, 0.605, 0.774], ["O", 0.1745, 0.8845, 0.8851], ["O", 0.7003, 0.3741, 0.8797], ["Si", 0.4081, 0.7884, 0.9501], ["O", 0.3163, 0.6299, 0.9674], ["O", 0.8498, 0.2698, 0.6827], ["Si", 0.7369, 0.5461, 0.6427], ["Si", 0.6533, 0.2848, 0.7357], ["O", 0.3661, 0.0776, 0.9161], ["O", 0.4169, 0.2012, 0.8073], ["O", 0.929, 0.0353, 0.8541], ["Si", 0.063, 0.7897, 0.909], ["O", 0.5814, 0.4639, 0.8039], ["O", 0.8978, 0.3223, 0.6228], ["O", 0.6838, 0.856, 0.7584], ["O", 0.1531, 0.6239, 0.7575], ["N", 0.7197, 0.1014, 0.8555], ["Si", 0.9861, 0.9921, 0.8264], ["Si", 0.4884, 0.755, 0.8297], ["Si", 0.3284, 0.0221, 0.8841], ["O", 0.6371, 0.8552, 0.813], ["N", 0.69, 0.2983, 0.8222], ["Si", 0.0158, 0.5826, 0.7769], ["N", 0.0646, 0.8671, 0.6776], ["O", 0.0527, 0.5734, 0.9622], ["O", 0.3163, 0.1244, 0.8607], ["N", 0.8349, 0.1439, 0.9494]]}, "structure_after_r2scan": {"lattice_angstrom": [[9.567, 5.524, 0.0], [-9.567, 5.524, 0.0], [0.0, 0.0, 47.379]], "sites_fractional": [["Ga", 0.0015, 0.4883, 0.5934], ["Ga", 0.1715, 0.8382, 0.5902], ["Ga", 0.0004, 0.9976, 0.5921], ["Ga", 0.1829, 0.3359, 0.5889], ["Ga", 0.3255, 0.6574, 0.5925], ["Ga", 0.3414, 0.1655, 0.5902], ["Ga", 0.5136, 0.5052, 0.5894], ["Ga", 0.6702, 0.8375, 0.5956], ["Ga", 0.5031, 1.0, 0.5904], ["Ga", 0.678, 0.3402, 0.5951], ["Ga", 0.8494, 0.6733, 0.5908], ["Ga", 0.8419, 0.1765, 0.5937], ["N", 0.1636, 0.664, 0.5791], ["N", 0.3396, 0.0026, 0.5762], ["N", 0.1726, 0.1647, 0.5792], ["N", 0.3457, 0.5031, 0.5777], ["N", 0.4977, 0.8269, 0.5803], ["N", 0.508, 0.3339, 0.5785], ["N", 0.6775, 0.6751, 0.5793], ["N", 0.8347, 0.005, 0.5801], ["N", 0.6735, 0.1713, 0.5801], ["N", 0.8415, 0.4998, 0.5785], ["N", 0.0063, 0.8382, 0.5761], ["N", 0.0148, 0.3319, 0.5776], ["Ga", 0.1653, 0.6659, 0.5377], ["Ga", 0.3337, 0.0001, 0.5361], ["Ga", 0.1667, 0.1653, 0.5372], ["Ga", 0.3352, 0.5012, 0.5365], ["Ga", 0.4998, 0.8319, 0.5382], ["Ga", 0.5018, 0.333, 0.5373], ["Ga", 0.6691, 0.6694, 0.5377], ["Ga", 0.8329, 0.0006, 0.5384], ["Ga", 0.668, 0.1684, 0.5381], ["Ga", 0.8342, 0.4997, 0.5377], ["Ga", 0.0005, 0.8337, 0.5363], ["Ga", 0.001, 0.3331, 0.5368], ["N", 0.0, 0.5, 0.5239], ["N", 0.1667, 0.8333, 0.5239], ["N", 0.0, 0.0, 0.5239], ["N", 0.1667, 0.3333, 0.5239], ["N", 0.3333, 0.6667, 0.5239], ["N", 0.3333, 0.1667, 0.5239], ["N", 0.5, 0.5, 0.5239], ["N", 0.6667, 0.8333, 0.5239], ["N", 0.5, 0.0, 0.5239], ["N", 0.6667, 0.3333, 0.5239], ["N", 0.8333, 0.6667, 0.5239], ["N", 0.8333, 0.1667, 0.5239], ["Ga", 0.0, 0.5, 0.4826], ["Ga", 0.1667, 0.8333, 0.4826], ["Ga", 0.0, 0.0, 0.4826], ["Ga", 0.1667, 0.3333, 0.4826], ["Ga", 0.3333, 0.6667, 0.4826], ["Ga", 0.3333, 0.1667, 0.4826], ["Ga", 0.5, 0.5, 0.4826], ["Ga", 0.6667, 0.8333, 0.4826], ["Ga", 0.5, 0.0, 0.4826], ["Ga", 0.6667, 0.3333, 0.4826], ["Ga", 0.8333, 0.6667, 0.4826], ["Ga", 0.8333, 0.1667, 0.4826], ["N", 0.1667, 0.6667, 0.469], ["N", 0.3333, 1.0, 0.469], ["N", 0.1667, 0.1667, 0.469], ["N", 0.3333, 0.5, 0.469], ["N", 0.5, 0.8333, 0.469], ["N", 0.5, 0.3333, 0.469], ["N", 0.6667, 0.6667, 0.469], ["N", 0.8333, 1.0, 0.469], ["N", 0.6667, 0.1667, 0.469], ["N", 0.8333, 0.5, 0.469], ["N", 0.0, 0.8333, 0.469], ["N", 1.0, 0.3333, 0.469], ["Ga", 0.1667, 0.6667, 0.4277], ["Ga", 0.3333, 1.0, 0.4277], ["Ga", 0.1667, 0.1667, 0.4277], ["Ga", 0.3333, 0.5, 0.4277], ["Ga", 0.5, 0.8333, 0.4277], ["Ga", 0.5, 0.3333, 0.4277], ["Ga", 0.6667, 0.6667, 0.4277], ["Ga", 0.8333, 1.0, 0.4277], ["Ga", 0.6667, 0.1667, 0.4277], ["Ga", 0.8333, 0.5, 0.4277], ["Ga", 0.0, 0.8333, 0.4277], ["Ga", 1.0, 0.3333, 0.4277], ["N", 0.0, 0.5, 0.4142], ["N", 0.1667, 0.8333, 0.4142], ["N", 0.0, 0.0, 0.4142], ["N", 0.1667, 0.3333, 0.4142], ["N", 0.3333, 0.6667, 0.4142], ["N", 0.3333, 0.1667, 0.4142], ["N", 0.5, 0.5, 0.4142], ["N", 0.6667, 0.8333, 0.4142], ["N", 0.5, 0.0, 0.4142], ["N", 0.6667, 0.3333, 0.4142], ["N", 0.8333, 0.6667, 0.4142], ["N", 0.8333, 0.1667, 0.4142], ["Ga", 0.0, 0.5, 0.3729], ["Ga", 0.1667, 0.8333, 0.3729], ["Ga", 0.0, 0.0, 0.3729], ["Ga", 0.1667, 0.3333, 0.3729], ["Ga", 0.3333, 0.6667, 0.3729], ["Ga", 0.3333, 0.1667, 0.3729], ["Ga", 0.5, 0.5, 0.3729], ["Ga", 0.6667, 0.8333, 0.3729], ["Ga", 0.5, 0.0, 0.3729], ["Ga", 0.6667, 0.3333, 0.3729], ["Ga", 0.8333, 0.6667, 0.3729], ["Ga", 0.8333, 0.1667, 0.3729], ["N", 0.1667, 0.6667, 0.3594], ["N", 0.3333, 1.0, 0.3594], ["N", 0.1667, 0.1667, 0.3594], ["N", 0.3333, 0.5, 0.3594], ["N", 0.5, 0.8333, 0.3594], ["N", 0.5, 0.3333, 0.3594], ["N", 0.6667, 0.6667, 0.3594], ["N", 0.8333, 1.0, 0.3594], ["N", 0.6667, 0.1667, 0.3594], ["N", 0.8333, 0.5, 0.3594], ["N", 0.0, 0.8333, 0.3594], ["N", 1.0, 0.3333, 0.3594], ["H", 0.3333, 1.0, 0.3379], ["H", 0.1667, 0.1667, 0.3379], ["H", 0.3333, 0.5, 0.3379], ["H", 0.5, 0.8333, 0.3379], ["H", 0.6667, 0.6667, 0.3379], ["H", 0.6667, 0.1667, 0.3379], ["H", 0.8333, 0.5, 0.3379], ["H", 0.0, 0.8333, 0.3379], ["H", 1.0, 0.3333, 0.3379], ["Ga", 0.0006, 0.5082, 0.0002], ["Ga", 0.1797, 0.836, 0.0011], ["Ga", 0.9964, 0.9956, 0.9994], ["Ga", 0.1619, 0.3286, 0.0065], ["Ga", 0.3299, 0.659, 0.0042], ["Ga", 0.3277, 0.1588, 0.0012], ["Ga", 0.5011, 0.4987, 0.0009], ["Ga", 0.6655, 0.8301, 0.9919], ["Ga", 0.4893, 0.9861, 0.9945], ["Ga", 0.6639, 0.3332, 0.0006], ["Ga", 0.8363, 0.669, 0.0018], ["Ga", 0.8276, 0.1617, 0.9914], ["N", 0.1675, 0.6654, 0.0158], ["N", 0.3409, 0.0041, 0.0161], ["N", 0.1599, 0.1623, 0.0143], ["N", 0.3317, 0.4929, 0.0145], ["N", 0.5011, 0.8267, 0.0122], ["N", 0.4936, 0.3288, 0.014], ["N", 0.6682, 0.6706, 0.0131], ["N", 0.8279, 0.9999, 0.0105], ["N", 0.6636, 0.1616, 0.0093], ["N", 0.8341, 0.5012, 0.0144], ["N", 0.007, 0.8328, 0.0133], ["N", 0.9936, 0.3316, 0.0101], ["Ga", 0.1664, 0.6673, 0.0558], ["Ga", 0.3357, 0.0007, 0.0555], ["Ga", 0.1658, 0.1641, 0.0556], ["Ga", 0.3348, 0.5002, 0.056], ["Ga", 0.5026, 0.8347, 0.0535], ["Ga", 0.4991, 0.3323, 0.0547], ["Ga", 0.6673, 0.6696, 0.0541], ["Ga", 0.8306, 0.9996, 0.0524], ["Ga", 0.6653, 0.164, 0.0522], ["Ga", 0.8332, 0.5005, 0.0551], ["Ga", 0.0016, 0.8334, 0.0546], ["Ga", 0.9955, 0.3319, 0.0541], ["N", 0.0, 0.5, 0.0683], ["N", 0.1667, 0.8333, 0.0683], ["N", 0.0, 0.0, 0.0683], ["N", 0.1667, 0.3333, 0.0683], ["N", 0.3333, 0.6667, 0.0683], ["N", 0.3333, 0.1667, 0.0683], ["N", 0.5, 0.5, 0.0683], ["N", 0.6667, 0.8333, 0.0683], ["N", 0.5, 0.0, 0.0683], ["N", 0.6667, 0.3333, 0.0683], ["N", 0.8333, 0.6667, 0.0683], ["N", 0.8333, 0.1667, 0.0683], ["Ga", 0.0, 0.5, 0.1096], ["Ga", 0.1667, 0.8333, 0.1096], ["Ga", 0.0, 0.0, 0.1096], ["Ga", 0.1667, 0.3333, 0.1096], ["Ga", 0.3333, 0.6667, 0.1096], ["Ga", 0.3333, 0.1667, 0.1096], ["Ga", 0.5, 0.5, 0.1096], ["Ga", 0.6667, 0.8333, 0.1096], ["Ga", 0.5, 0.0, 0.1096], ["Ga", 0.6667, 0.3333, 0.1096], ["Ga", 0.8333, 0.6667, 0.1096], ["Ga", 0.8333, 0.1667, 0.1096], ["N", 0.1667, 0.6667, 0.1231], ["N", 0.3333, 1.0, 0.1231], ["N", 0.1667, 0.1667, 0.1231], ["N", 0.3333, 0.5, 0.1231], ["N", 0.5, 0.8333, 0.1231], ["N", 0.5, 0.3333, 0.1231], ["N", 0.6667, 0.6667, 0.1231], ["N", 0.8333, 1.0, 0.1231], ["N", 0.6667, 0.1667, 0.1231], ["N", 0.8333, 0.5, 0.1231], ["N", 0.0, 0.8333, 0.1231], ["N", 1.0, 0.3333, 0.1231], ["Ga", 0.1667, 0.6667, 0.1644], ["Ga", 0.3333, 1.0, 0.1644], ["Ga", 0.1667, 0.1667, 0.1644], ["Ga", 0.3333, 0.5, 0.1644], ["Ga", 0.5, 0.8333, 0.1644], ["Ga", 0.5, 0.3333, 0.1644], ["Ga", 0.6667, 0.6667, 0.1644], ["Ga", 0.8333, 1.0, 0.1644], ["Ga", 0.6667, 0.1667, 0.1644], ["Ga", 0.8333, 0.5, 0.1644], ["Ga", 0.0, 0.8333, 0.1644], ["Ga", 1.0, 0.3333, 0.1644], ["N", 0.0, 0.5, 0.178], ["N", 0.1667, 0.8333, 0.178], ["N", 0.0, 0.0, 0.178], ["N", 0.1667, 0.3333, 0.178], ["N", 0.3333, 0.6667, 0.178], ["N", 0.3333, 0.1667, 0.178], ["N", 0.5, 0.5, 0.178], ["N", 0.6667, 0.8333, 0.178], ["N", 0.5, 0.0, 0.178], ["N", 0.6667, 0.3333, 0.178], ["N", 0.8333, 0.6667, 0.178], ["N", 0.8333, 0.1667, 0.178], ["Ga", 0.0, 0.5, 0.2193], ["Ga", 0.1667, 0.8333, 0.2193], ["Ga", 0.0, 0.0, 0.2193], ["Ga", 0.1667, 0.3333, 0.2193], ["Ga", 0.3333, 0.6667, 0.2193], ["Ga", 0.3333, 0.1667, 0.2193], ["Ga", 0.5, 0.5, 0.2193], ["Ga", 0.6667, 0.8333, 0.2193], ["Ga", 0.5, 0.0, 0.2193], ["Ga", 0.6667, 0.3333, 0.2193], ["Ga", 0.8333, 0.6667, 0.2193], ["Ga", 0.8333, 0.1667, 0.2193], ["N", 0.1667, 0.6667, 0.2328], ["N", 0.3333, 1.0, 0.2328], ["N", 0.1667, 0.1667, 0.2328], ["N", 0.3333, 0.5, 0.2328], ["N", 0.5, 0.8333, 0.2328], ["N", 0.5, 0.3333, 0.2328], ["N", 0.6667, 0.6667, 0.2328], ["N", 0.8333, 1.0, 0.2328], ["N", 0.6667, 0.1667, 0.2328], ["N", 0.8333, 0.5, 0.2328], ["N", 0.0, 0.8333, 0.2328], ["N", 1.0, 0.3333, 0.2328], ["H", 0.3333, 1.0, 0.2543], ["H", 0.1667, 0.1667, 0.2543], ["H", 0.3333, 0.5, 0.2543], ["H", 0.5, 0.8333, 0.2543], ["H", 0.6667, 0.6667, 0.2543], ["H", 0.6667, 0.1667, 0.2543], ["H", 0.8333, 0.5, 0.2543], ["H", 0.0, 0.8333, 0.2543], ["H", 1.0, 0.3333, 0.2543], ["O", 0.2474, 0.7003, 0.9229], ["Si", 0.743, 0.403, 0.8479], ["Si", 0.0174, 0.8475, 0.6424], ["N", 0.7063, 0.8426, 0.9473], ["N", 0.5125, 0.5786, 0.7169], ["O", 0.2624, 0.1102, 0.9653], ["O", 0.8074, 0.6764, 0.9614], ["O", 0.0921, 0.704, 0.8446], ["O", 0.7038, 0.6402, 0.7585], ["O", 0.8597, 0.7508, 0.7171], ["O", 0.0715, 0.4011, 0.9314], ["O", 0.0688, 0.3335, 0.6582], ["Si", 0.9029, 0.3077, 0.7139], ["N", 0.6694, 0.4446, 0.7188], ["Si", 0.416, 0.34, 0.6448], ["O", 0.9422, 0.2607, 0.8328], ["O", 0.4503, 0.5956, 0.8291], ["Si", 0.1463, 0.6041, 0.7243], ["O", 0.423, 0.9751, 0.8789], ["Si", 0.4383, 0.5095, 0.8011], ["Si", 0.3826, 0.9872, 0.7388], ["O", 0.6137, 0.9812, 0.6781], ["N", 0.0063, 0.7152, 0.7903], ["Si", 0.1898, 0.8776, 0.6958], ["O", 0.8673, 0.9595, 0.7969], ["Si", 0.1452, 0.5615, 0.943], ["N", 0.5255, 0.9194, 0.9571], ["Si", 0.0594, 0.7884, 0.8201], ["Si", 0.3382, 0.9974, 0.6422], ["Si", 0.7183, 0.9457, 0.7881], ["O", 0.4226, 0.8823, 0.7207], ["Si", 0.7907, 0.6052, 0.736], ["Si", 0.7781, 0.4659, 0.9036], ["O", 0.9779, 0.8603, 0.8349], ["O", 0.3736, 0.96, 0.7714], ["Si", 0.1537, 0.2324, 0.7887], ["O", 0.3732, 0.1811, 0.6323], ["O", 0.3305, 0.5284, 0.6736], ["O", 0.0239, 0.2556, 0.7824], ["O", 0.8875, 0.5515, 0.7481], ["O", 0.9691, 0.2158, 0.7247], ["Si", 0.2235, 0.4502, 0.6489], ["O", 0.4536, 0.3586, 0.6777], ["N", 0.8731, 0.6839, 0.6307], ["O", 0.8143, 0.9123, 0.6805], ["O", 0.9867, 0.9669, 0.6297], ["O", 0.5042, 0.81, 0.8609], ["N", 0.7434, 0.1176, 0.7942], ["Si", 0.9081, 0.2714, 0.7995], ["O", 0.148, 0.7186, 0.7026], ["O", 0.2203, 0.5502, 0.6244], ["N", 0.5172, 0.1311, 0.7199], ["Si", 0.8531, 0.8362, 0.9446], ["N", 0.9373, 0.6209, 0.895], ["O", 0.1699, 0.1834, 0.757], ["Si", 0.2654, 0.0992, 0.8259], ["Si", 0.5502, 0.3125, 0.7985], ["O", 0.5216, 0.5174, 0.9627], ["O", 0.927, 0.4226, 0.791], ["Si", 0.6783, 0.9772, 0.9384], ["O", 0.2351, 0.3342, 0.7121], ["O", 0.8137, 0.5716, 0.8423], ["O", 0.0982, 0.8445, 0.9351], ["Si", 0.7228, 0.9522, 0.6594], ["O", 0.482, 0.0246, 0.8199], ["Si", 0.5624, 0.9617, 0.8751], ["O", 0.8248, 0.1038, 0.6417], ["Si", 0.8673, 0.1575, 0.8601], ["N", 0.2885, 0.8836, 0.967], ["O", 0.7809, 0.2826, 0.735], ["O", 0.9776, 0.959, 0.9622], ["N", 0.3463, 0.9676, 0.6762], ["O", 0.8212, 0.3637, 0.9195], ["O", 0.9155, 0.2142, 0.8924], ["O", 0.54, 0.4904, 0.6291], ["Si", 0.1046, 0.1953, 0.7273], ["O", 0.8989, 0.4255, 0.8581], ["O", 0.2261, 0.9338, 0.8167], ["O", 0.2853, 0.3774, 0.7977], ["Si", 0.6454, 0.127, 0.8223], ["Si", 0.9035, 0.268, 0.6525], ["Si", 0.4968, 0.9993, 0.6957], ["Si", 0.2429, 0.9831, 0.9457], ["O", 0.0255, 0.4641, 0.7094], ["N", 0.1271, 0.1166, 0.8155], ["O", 0.6815, 0.5179, 0.919], ["O", 0.8906, 0.8285, 0.9118], ["O", 0.2781, 0.349, 0.633], ["N", 0.1787, 0.8835, 0.6284], ["Si", 0.5863, 0.6811, 0.7509], ["Si", 0.6598, 0.5189, 0.952], ["O", 0.6509, 0.8412, 0.634], ["O", 0.694, 0.3948, 0.633], ["O", 0.0374, 0.0409, 0.7133], ["N", 0.3281, 0.7457, 0.8118], ["O", 0.5842, 0.288, 0.7665], ["Si", 0.3383, 0.5038, 0.7081], ["Si", 0.9325, 0.8938, 0.6984], ["O", 0.6405, 0.9742, 0.905], ["O", 0.4743, 0.0105, 0.6275], ["O", 0.2313, 0.958, 0.7262], ["O", 0.6774, 0.3953, 0.9651], ["Si", 0.9549, 0.5932, 0.8602], ["Si", 0.3529, 0.8975, 0.8034], ["Si", 0.577, 0.4892, 0.6977], ["O", 0.6903, 0.5843, 0.6733], ["O", 0.2885, 0.5989, 0.7228], ["Si", 0.9036, 0.2772, 0.9232], ["O", 0.4608, 0.6011, 0.7727], ["O", 0.1373, 0.8883, 0.8829], ["O", 0.6674, 0.3721, 0.8784], ["Si", 0.3571, 0.7969, 0.9494], ["O", 0.2975, 0.6321, 0.9647], ["O", 0.8323, 0.2671, 0.6818], ["Si", 0.7216, 0.5471, 0.6428], ["Si", 0.6368, 0.2885, 0.7346], ["O", 0.3261, 0.0629, 0.9168], ["O", 0.389, 0.1953, 0.8047], ["O", 0.9036, 0.0333, 0.8534], ["Si", 0.0152, 0.7931, 0.9053], ["O", 0.5536, 0.4586, 0.8026], ["O", 0.8935, 0.3393, 0.6229], ["O", 0.6615, 0.8534, 0.7573], ["O", 0.1303, 0.6099, 0.7574], ["N", 0.6912, 0.0967, 0.8552], ["Si", 0.9602, 0.9906, 0.8256], ["Si", 0.4615, 0.7492, 0.8285], ["Si", 0.3009, 0.0109, 0.8842], ["O", 0.6087, 0.8506, 0.8114], ["N", 0.6587, 0.2919, 0.8215], ["Si", 0.9905, 0.5771, 0.7755], ["N", 0.0497, 0.8725, 0.6776], ["O", 0.0306, 0.5656, 0.9631], ["O", 0.3078, 0.1167, 0.8589], ["N", 0.816, 0.1467, 0.949]]}, "definitions": "The barrier for holes is the channel's valence edge less the insulator's, and that for electrons is the insulator's conduction edge less the channel's. By our own rule, the glass's valence edge passes over one filled level for every 20 anions, which in oxides usually puts it 0.2 to 0.7 eV under the highest, and with nitrogen can put it further. Its conduction edge passes over up to as many empty levels that are spread over fewer than ten atoms.", "notes_on_the_results": {"why_null": "Most of this design's stacks have no gap, so charge can cross their interfaces and pin the line-up. The mean barriers are left null, as are those of each stack with no gap."}, "run_times": ["r²SCAN and HSE06 on the channel's crystal (4 atoms): 11 s on 16 vCPUs (Intel Xeon).", "melt, quench and vibrations of the glass with PET-MAD, 6 runs (121 atoms): 1,526 to 1,768 s each on 4 vCPUs (Intel Xeon).", "r²SCAN relaxation of the glass in the DFT code, 6 runs (121 atoms): 119 to 493 s each on 16 vCPUs (AMD EPYC, Intel Xeon).", "levels of the glass in the DFT code, once with HSE06 and twice with dielectric-dependent PBE0, 6 runs (121 atoms): 172 to 542 s each on 16 vCPUs (AMD EPYC, Intel Xeon).", "melt and quench of the insulator on the channel with PET-MAD, 10 runs (303 atoms): 851 to 1,720 s each on 16 vCPUs (AMD EPYC, Intel Xeon).", "r²SCAN relaxation of the stack in the DFT code, 10 runs (393 atoms): 358 to 1,155 s each on 16 vCPUs (AMD EPYC, Intel Xeon)."]}